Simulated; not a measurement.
{"formula": "Rb2NaCo(CN)6", "space_group": "P2_1/c", "property": "band gap under pressure", "method": {"name": "r²SCAN, from cells of slightly less and more volume with the shape and atoms relaxed, at 0 K", "program": "dft", "known_error": "In our tests of r²SCAN on nine mostly stiff crystals without moments, the gap's dE/d ln V was on average 1.0 eV from the measured one and its dE/dP 7 meV per GPa, though a soft crystal's error per GPa can be many times that."}, "notes": ["The remaining notes are on the crystal's structure and ground state.", "The gap in r²SCAN is typically 20 to 30% too narrow, by our tests.", "r²SCAN puts the magnetic metals Cr, Fe and Co too low in energy beside many of their compounds, so this crystal's energy above the hull may be too high."], "caution": "Some of these results are doubtful; see the notes after them.", "values": {"gap_slope_with_pressure_meV_per_GPa": 45.3, "gap_slope_with_log_volume_eV": -0.95, "least_direct_gap_slope_with_log_volume_eV": -0.88, "hydrostatic_bulk_modulus_GPa": 20.9}, "structure": {"cell": {"a": 7.199, "b": 7.654, "c": 12.594, "beta": 124.1}, "sites": [["Rb", "4e", 0.2237, 0.0731, 0.7484], ["Na", "2a", 0, 0, 0], ["Co", "2d", 0.5, 0, 0.5], ["C", "4e", 0.2563, 0.1349, 0.4676], ["C", "4e", 0.3279, 0.7033, 0.9608], ["C", "4e", 0.4, 0.0192, 0.3277], ["N", "4e", 0.1035, 0.2186, 0.4454], ["N", "4e", 0.2181, 0.6721, 0.4353], ["N", "4e", 0.3366, 0.0343, 0.2205]], "relaxed_in": "r²SCAN", "starting_structure": "a calculated one from the Materials Project"}, "ground_state": {"method": "r²SCAN", "program": "dft", "energy_above_hull_meV_per_atom": 46, "band_gap_eV": 4.85, "magnetic_order": "none"}, "notes_on_the_results": {"notes": ["With 2% less and more volume (steps of 0.02 in ln V), and the shape and atoms relaxed, the pressure changes by +0.44 and −0.40 GPa, which is a bulk modulus of 20.9 GPa. Each 1% of volume changes a by 0.45%, b by 0.21% and c by 0.39%, and the angles too.", "The r²SCAN gap changes by +19 meV when squeezed and by −19 meV when stretched, so dE/d ln V is −0.95 eV and dE/dP is 45.3 meV per GPa.", "The least direct gap changes by +18 meV when squeezed and by −17 meV when stretched, so its dE/d ln V is −0.88 eV and its dE/dP is 41.8 meV per GPa.", "A slope of under 1 eV in the volume is within the method's error, so even its sign is unsure."]}, "run_times": {"this_property": ["r²SCAN relaxation in a fixed cell, 9 runs (32 atoms, 72 k-points): from 20 s (3 steps) to 36 s (4 steps) on 16 vCPUs (AMD EPYC), summing to 4.0 min.", "r²SCAN single point with band energies, 3 runs (32 atoms, 24 k-points, bands at 39 k-points): 14 to 16 s each on 16 vCPUs (AMD EPYC), summing to 44 s.", "Together these used 75 vCPU-minutes."]}}